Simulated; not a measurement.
{"formula": "AgIrS2", "space_group": "P2/c", "property": "refractive index and optical absorption", "method": {"name": "r²SCAN by independent particles, moved to HSE06's gap, without excitons, local fields, phonons or spin–orbit coupling", "program": "dft", "known_error": "In our tests on 54 crystals with direct gaps over 1.2 eV, it missed the refractive index measured below the gap by 3% on average, while Abbe numbers were about a quarter too high, and absorption near the edge was often only half the measured."}, "notes": ["If p, d or f levels of Ir form a band edge, spin–orbit coupling mixes them, which can shrink the spread between polarisations.", "The onsets share the error of HSE06's gap. In our tests on nine compounds of Pd, Pt or Ir without moments, none an oxide, fluoride or chloride, HSE06 missed the measured gap by 0.3 eV on average, either way.", "Coordinates of k are in the reciprocal axes of the conventional cell.", "The remaining notes are on the crystal's structure and ground state.", "r²SCAN puts Cu's and Ag's filled d levels too high, so such a compound's gap is typically 0.6 to 1.1 eV too narrow, and can close."], "caution": "Some of these results are doubtful; see the notes after them.", "values": {"refractive_index_at_long_wavelengths": 3.22, "electronic_permittivity": 10.4, "refractive_index_at_589_nm": 3.97, "refractive_index_at_589_nm_by_polarisation": {"along b": 3.82, "at 11° from c": 3.94, "at 20° from a": 4.16}, "birefringence_at_long_wavelengths": 0.123, "birefringence_at_589_nm": 0.333, "abbe_number": null, "onset_of_direct_absorption_at_1_per_μm_eV": 1.79, "onset_above_band_gap_eV": 0.21, "onset_of_direct_absorption_at_10_per_μm_eV": 2.15, "direct_absorption_at_589_nm_per_μm": 8.5, "efficiency_of_an_ideal_solar_cell_0.5_μm_thick_by_direct_absorption_percent": 22.7}, "structure": {"cell": {"a": 6.953, "b": 3.572, "c": 6.21, "beta": 99.47}, "sites": [["Ag", "2a", 0, 0, 0], ["Ir", "2f", 0.5, 0.2482, 0.25], ["S", "4g", 0.3282, 0.2426, 0.5504]], "relaxed_in": "r²SCAN", "starting_structure": "a calculated one from the Alexandria database"}, "ground_state": {"method": "r²SCAN", "program": "dft", "energy_above_hull_meV_per_atom": 32, "magnetic_order": "none"}, "notes_on_the_results": {"notes": ["Every transition is moved up by 0.72 eV, which makes the least direct gap 1.76 eV, as in HSE06. The band gap in HSE06 is 1.58 eV, and without phonons nothing is absorbed between the two.", "The transition across r²SCAN's least direct gap, at the zone-boundary point k = (0, 0.5, 0), is allowed: its Kane energy 2|p|²/m is 1.18 eV, as a mean over polarisations.", "Some polarisation reaches 1 per μm at 1.76 eV, and at 2.00 eV all of them do, a spread of 0.24 eV. The first polarisation lies at 39° from c and the last along b, 90° apart.", "Up to 9 eV, the mean ε₂, smoothed by 0.1 eV, has a peak of 12 at 4.2 eV.", "Light of 589 nm lies above the direct gap, so the index there is the real part of a complex one, which we haven't tested and which can change fast with the wavelength. The mean index rises by 0.0817 from 656 to 486 nm, for an Abbe number of 36.4, which doesn't count, since the crystal absorbs at or near those wavelengths.", "Sunlight (AM1.5G) offers 26.2 mA/cm² above the band gap of 1.58 eV, of which a film 500 nm thick on a mirror, with no reflection at its front, absorbs 19.4 by direct transitions. With only the radiative loss of a perfect absorber with that gap, a film's efficiency would be 22.7%.", "Spin–orbit coupling, which is left out, widens the band gap by 0.06 eV, but hardly changes the least direct one.", "The remaining notes are on the crystal's structure and ground state.", "The crystal lies 32 meV per atom above another structure of this formula, one from Alexandria in space group P2_1/m."]}, "run_times": {"this_property": ["HSE06 single point with band energies (8 atoms, 120 k-points, bands at 7 k-points): 38 s on 16 vCPUs (Intel Xeon).", "r²SCAN single point with independent-particle optics (8 atoms, 210 k-points, 105-point k-mesh for the optics, 89 bands, k·p interpolation between the k-points): 53 s on 4 vCPUs (Intel Xeon).", "r²SCAN single point with independent-particle optics (8 atoms, 210 k-points, 1 k-point for the optics, 22 empty bands): 26 s on 4 vCPUs (Intel Xeon).", "Together these used 15 vCPU-minutes."]}}